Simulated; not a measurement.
{"formula": "K4AcNp3O12", "space_group": "Im-3m", "property": "relaxed structure and formation energy", "method": {"name": "r²SCAN", "program": "dft", "known_error": "On compounds of Pa to Cm in our tests, with or without rVV10, it missed over 50 measured formation enthalpies by 0.07 to 0.08 eV per atom and 147 volumes by 2.2% on average."}, "notes": ["A learned potential took the relaxation's first steps, and DFT finished it. No distortion of lower symmetry was looked for, except any that an order of spins or orbitals brings, so the crystal may be unstable against one.", "The values with spin–orbit coupling rest on a further run, with no atom moved and the spins started along c. All the others leave it out. With Pa to Cm we haven't tested the coupling's effect on the formation energy against measurement, and it can differ much between functionals and between programs.", "The hull is built from a list of measured and predicted phases of these elements, in the same method. Most of those were relaxed by a learned potential and then loosely by DFT, which in a few left the potential's cell as it was.", "In our tests the cohesive energies of Th to Cm missed by up to 1 eV per atom.", "A label such as O1 counts that element's sites, in the structure's order.", "The formation energy is relative to bcc K, fcc Ac, α-Np and O₂ molecules.", "Our list of phases has no other structure of this formula, so none was compared.", "A partly filled 5f shell has several states in r²SCAN, and a calculation can end in one that is up to 0.1 eV per atom above the lowest, with another gap and another ranking of the magnetic orders.", "The moments on neptunium are the spins alone, without the orbital moment, which opposes the spin and is usually as large or larger. The real moments on neptunium, and their order, may be quite different, or they may vanish.", "Actinium and neptunium have no stable isotopes, so this crystal is radioactive.", "Its band edges weren't searched for again with spin–orbit coupling, so its gap with that may be too wide. Its two gaps alone don't show whether spin–orbit coupling has inverted the bands.", "With spin–orbit coupling a gap in r²SCAN is usually too narrow, unless the bands are inverted, so it needn't be nearer the real one than the gap without.", "r²SCAN can choose the wrong magnetic order, or give one to a crystal that really has none."], "caution": "Some of these results are doubtful; see the notes after them.", "values": {"formation_energy_eV_per_atom": -2.938, "energy_above_hull_meV_per_atom": 44, "cohesive_energy_eV_per_atom": 5.64, "band_gap_eV": 0.49, "density_g_per_cm3": 6.42, "volume_Å3_per_atom": 16.63, "magnetic_order": "antiferromagnetic", "kind_of_order_is_decided_in_this_method": true, "net_moment_μB_per_formula_unit": 0.0, "formation_energy_with_spin_orbit_eV_per_atom": -2.973, "band_gap_with_spin_orbit_eV": 0.06, "dimensions_of_bonding": 3, "is_polar": false, "nearest_neighbours_Å": {"Np–O": 1.96, "Ac–O": 2.41, "K–O": 3.09}, "neighbours": {"K": "12 O at 3.09 Å [KO₁₂ cuboctahedron]", "Ac": "6 O at 2.41 Å [AcO₆ octahedron]", "Np": "6 O (2 at 1.96 and 4 at 2.18 Å) [NpO₆ octahedron, uneven bonds]", "O1": "2 Np at 2.18 Å (180° apart) and 4 K at 3.09 Å", "O2": "1 Np at 1.96 Å, 1 Ac at 2.41 Å and 4 K at 3.09 Å"}, "shortest_distances_of_other_pairs_Å": {"K–Ac": 3.78, "K–Np": 3.78}, "lowest_mixture_of_other_formulas": [{"formula": "K2NpO4", "space_group": "I4/mmm", "share_of_atoms": 0.7, "formation_energy_eV_per_atom": -2.722, "structure_is_from": "the Materials Project"}, {"formula": "AcNpO4", "space_group": "C2/c", "share_of_atoms": 0.3, "formation_energy_eV_per_atom": -3.589, "structure_is_from": "our own calculations"}], "energy_above_that_mixture_meV_per_atom": 44}, "structure": {"cell": {"a": 8.729}, "sites": [["K", "8c", 0.25, 0.25, 0.25], ["Ac", "2a", 0, 0, 0], ["Np", "6b", 0, 0.5, 0.5], ["O", "12d", 0.25, 0, 0.5], ["O", "12e", 0.276, 0, 0]], "relaxed_in": "r²SCAN", "before_relaxation": {"source": "a calculated one from the Alexandria database", "space_group": "Im-3m", "cell": {"a": 8.786}, "sites": [["K", "8c", 0.25, 0.25, 0.25], ["Ac", "2a", 0, 0, 0], ["Np", "6b", 0, 0.5, 0.5], ["O", "12d", 0.25, 0, 0.5], ["O", "12e", 0.2754, 0, 0]]}}, "notes_on_the_results": {"notes": ["Through its 6 O, Ac shares corners with 6 Np. Through its 6 O, Np shares corners with 2 Ac and 4 Np (Np–O–Np 180°). That count leaves out K.", "In its magnetic order, a distortion shifts atoms by up to 0.08 Å, which is averaged out in the structure that is given. Before that averaging, 2/3 of Np has 6 O (2 at 1.96, 2 at 2.10 and 2 at 2.18 Å) and 1/3 has 6 O (2 at 1.95 and 4 at 2.26 Å).", "Whether the band gap is direct is left open, since the calculated cell, of 40 atoms, is nearly 8 copies of a smaller one, whose bands it folds together. r²SCAN puts the filled 5f levels of neptunium too high and the empty ones too low, so the real gap may be much wider than r²SCAN's, as it was by 1.5 to 2 eV in our tests of three dioxides."]}, "run_times": {"relaxation_and_ground_state": ["The learned potential PET-OMat, first guess at the structure, which DFT may not use (20 atoms): 8 s on 4 vCPUs (AMD EPYC).", "r²SCAN single point, 11 runs (20 atoms): from 22 s (5×5×5 k-mesh, light settings) to 1.9 min (4×4×4 k-mesh, spin-polarised, light settings) on 4 vCPUs (Intel Xeon), summing to 12 min.", "r²SCAN single point, 23 runs (spin-polarised): from 12 s (40 atoms, 54 k-points, light settings) to 7.8 min (20 atoms, 7×7×7 k-mesh) on 16 vCPUs, summing to 31 min.", "r²SCAN relaxation, 11 runs (spin-polarised): from 66 s (20 atoms, 5×5×5 k-mesh, 4 steps) to 15 min (20 atoms, 256 k-points, 7 steps) on 16 vCPUs, summing to 48 min.", "r²SCAN single point with band energies, 3 runs (40 atoms, spin-polarised): from 28 s (3×3×3 k-mesh, bands at 12 k-points) to 2.6 min (54 k-points, bands at 44 k-points) on 16 vCPUs, summing to 4.3 min.", "r²SCAN+SOC single point with band energies (40 atoms, 3×3×3 k-mesh, bands at 12 k-points): 16 min on 16 vCPUs (Intel Xeon).", "Together these used 27 vCPU-hours."]}}